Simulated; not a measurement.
{"formula": "Eu(SeO3)Br", "space_group": "Pnma", "property": "magnetic ground state among collinear orders", "method": {"name": "r²SCAN", "program": "dft", "known_error": "On compounds whose moments are Eu's in our tests, it told rightly whether a magnet has a net moment or is an antiferromagnet in 40 of 65, gave a net moment to 25 of the 51 antiferromagnets, and gave moments to all 6 that have no magnetic order. Its competing phases and elements may have used any of our builds. Put on one zero, their energies agreed within 0.13 meV per atom in nine of ten, but about one magnetic run in fifty ended in another state."}, "notes": ["The moments are spins alone, and a site's is that within a sphere whose radius is about 0.4 of its atom's shortest bond.", "r²SCAN puts Eu's filled 4f levels too high, which narrows the gap of a compound of divalent Eu or closes it, and its volume can be 5% too small. It also binds trivalent Eu too weakly, by about 0.6 eV for each Eu atom beyond its usual error, in our test against measurement.", "Beside the open 4f shell of trivalent Ce, Eu or Yb, the gap in r²SCAN usually opens at the 4f levels, and was 4 to 8 times too narrow in our tests on five oxides."], "caution": "Some of these results are doubtful; see the notes after them.", "structure": {"cell": {"a": 7.508, "b": 7.079, "c": 9.171}, "sites": [["Eu", "4c", 0.1126, 0.25, 0.0295], ["Se", "4c", 0.2222, 0.25, 0.6352], ["Br", "4c", 0.4644, 0.25, 0.1737], ["O", "4c", 0.2612, 0.25, 0.8156], ["O", "8d", 0.1368, 0.575, 0.0738]], "relaxed_in": "r²SCAN", "starting_structure": "a guess, made by putting other elements into another crystal's structure, and relaxing or resizing it with learned potentials"}, "values": {"magnetic_order": "antiferromagnetic", "kind_of_order_is_decided_in_this_method": false, "net_moment_μB_per_formula_unit": 0.0, "site_moments_μB": {"Eu": [5.98, -5.98], "Br": [0.06, -0.06]}, "list_of_orders": [{"order": "the ground state's order (spins opposed in half of the Eu–Eu pairs at 3.94 Å, none at 5.51 Å and all at 6.36 Å)", "energy_meV_per_magnetic_atom": -15.6}, {"order": "spins opposed in half of the Eu–Eu pairs at 3.94 Å, none at 5.51 Å and none at 6.36 Å", "energy_meV_per_magnetic_atom": -15.3}, {"order": "spins opposed in half of the Eu–Eu pairs at 3.94 Å, all at 5.51 Å and none at 6.36 Å", "energy_meV_per_magnetic_atom": -14.3}, {"order": "spins opposed in half of the Eu–Eu pairs at 3.94 Å, half at 5.51 Å and half at 6.36 Å", "energy_meV_per_magnetic_atom": -14.1}, {"order": "parallel spins", "energy_meV_per_magnetic_atom": 0}, {"order": "spins opposed in all of the Eu–Eu pairs at 3.94 Å, none at 5.51 Å and none at 6.36 Å", "energy_meV_per_magnetic_atom": 2.0}]}, "ground_state": {"method": "r²SCAN", "program": "dft", "energy_above_hull_meV_per_atom": 0}, "notes_on_the_results": {"notes": ["By their coarse meshes of k-points, the list's energies can be several meV off.", "Its Eu has a moment of about 6 μB, which marks it as trivalent, or nearly so. The real trivalent ion has no moment in its ground state, since its orbital moment, which is left out here, cancels its spin. r²SCAN also puts its one empty majority-spin 4f level at or just above the Fermi level, which closes any real gap or makes it far too narrow.", "The magnetic order is undecided, since the states that were compared may fill their orbitals differently. The values are for the one that ends lowest. Spins are opposed in half of the Eu–Eu pairs at 3.96 Å and in none at 5.52 Å. The spins form (011) layers 2.5 to 3.1 Å apart, two up and two down.", "This is the lowest state found from 12 collinear starts. The list's distances and energies, per Eu, are from rougher runs with fewer k-points, on the structure relaxed from parallel spins. With the two compared states relaxed and with the full k-points, this state lies 20 meV per Eu below parallel spins. The list leaves out further states, from −13.0 up.", "In our runs on such 4f spins, the parallel order and the best opposed one mostly lie within a few meV, so a difference this large probably comes from another filling of the 4f orbitals. So the order is in doubt.", "In its magnetic order, a distortion strains the crystal by up to 0.2% and shifts atoms by up to 0.03 Å, which is averaged out in the structure that is given."]}}